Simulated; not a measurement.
{"formula": "CdZrF6", "space_group": "Fm-3m", "property": "band gap", "method": {"name": "HSE06, without phonons or spin–orbit coupling, but for the values that name the coupling", "program": "dft"}, "values": {"band_gap_eV": 8.2, "gap_type": "indirect", "valence_top_at": "L", "conduction_bottom_at": "Γ", "least_direct_gap_eV": 8.6, "least_direct_gap_at": "Γ", "band_gap_with_spin_orbit_eV": 8.17}, "structure": {"cell": {"a": 8.463}, "sites": [["Cd", "4a", 0, 0, 0], ["Zr", "4b", 0.5, 0.5, 0.5], ["F", "24e", 0.2621, 0, 0]], "relaxed_in": "r²SCAN", "starting_structure": "a calculated one from the Open Quantum Materials Database"}, "ground_state": {"method": "r²SCAN", "program": "dft", "energy_above_hull_meV_per_atom": 37, "band_gap_eV": 6.84, "magnetic_order": "none"}, "notes_on_the_results": {"notes": ["The gap with spin–orbit coupling is HSE06's, less the 0.03 eV that the coupling takes from the gap in r²SCAN on this structure."], "on_the_method": {"known_error": "In our tests on 19 halides to which it gave over 6 eV, HSE06 was 2 eV narrower than the measured gap on average."}}, "run_times": {"this_property": ["HSE06 single point with band energies (8 atoms, 4×4×4 k-mesh, bands at 3 k-points): 17 s on 16 vCPUs (AMD EPYC).", "r²SCAN+SOC single point with band energies (8 atoms, 4×4×4 k-mesh, with a search for the band edges over many further k-points): 6 s on 16 vCPUs (AMD EPYC).", "Together these used 6.1 vCPU-minutes.", "Of these, the runs added for a study of the band edges with spin–orbit coupling (methods run: r²SCAN+SOC) used 96 vCPU-seconds.", "A calculation may also rest on runs that weren't added for it."]}}